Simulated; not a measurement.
{"material": "amorphous Al₃₉Zn₃₅In₂₆ oxide", "nominal_atomic_percent": {"Al": 16.77, "In": 11.18, "O": 56.99, "Zn": 15.05}, "how_its_cells_were_made": "The learned potential PET-MAD-S 1.6 cooled 6 melts of about 100 atoms (starting temperature 3100 to 3500 K) at 67 to 77 K/ps, with its pressure corrected to DFT's, to 45% of their starting temperature, and then to 300 K in a few ps. VASP, in r²SCAN+rVV10 without spin, then relaxed each glass's atoms and volume at 0 K. Springs kept the hot anions from pairing. So fast a quench leaves more disorder than a real glass has, and the composition may really crystallise or unmix.", "cell": "Number 1 of 6. One cell's values scatter about the glass's.", "atoms_in_the_cell": {"Al": 17, "In": 11, "O": 57, "Zn": 15}, "structure": {"method": "A learned potential's quench, last relaxed in r²SCAN+rVV10 by our DFT code.", "cubic_cell_side_angstrom": 10.522, "positions_angstrom": {"Al": [[1.22, 3.29, 6.6], [0.3, 3.47, 3.99], [1.06, 6.01, 7.46], [4.83, 6.12, 2.5], [8.41, 4.84, 0.05], [5.0, 9.52, 5.27], [7.73, 7.96, 4.04], [4.11, 1.52, 0.58], [2.93, 8.56, 7.3], [7.99, 4.89, 2.91], [5.9, 4.1, 4.42], [5.95, 1.76, 6.16], [5.7, 9.17, 9.06], [10.41, 3.75, 1.11], [0.01, 8.32, 5.9], [2.73, 4.02, 1.88], [0.2, 0.31, 3.52]], "In": [[3.34, 1.57, 3.9], [5.76, 9.66, 2.05], [7.06, 1.46, 10.02], [2.81, 8.75, 2.69], [8.88, 5.51, 5.47], [0.56, 7.21, 0.05], [0.98, 0.74, 0.66], [3.57, 6.32, 9.87], [4.04, 4.2, 6.91], [5.72, 6.91, 6.61], [8.77, 9.21, 0.92]], "O": [[9.87, 1.89, 3.88], [4.3, 10.2, 3.8], [5.47, 0.38, 9.03], [6.38, 8.78, 0.13], [7.85, 5.83, 1.41], [1.77, 7.46, 3.92], [5.79, 3.06, 7.32], [5.9, 4.63, 2.73], [7.38, 6.26, 4.01], [4.03, 10.31, 1.03], [1.8, 2.69, 4.84], [7.37, 5.72, 6.86], [2.43, 10.22, 7.44], [1.53, 7.74, 6.66], [9.27, 7.95, 9.72], [1.09, 3.55, 2.35], [2.62, 7.71, 0.81], [6.64, 8.8, 5.18], [9.83, 5.07, 3.46], [1.81, 0.31, 2.7], [0.29, 2.53, 10.44], [2.73, 1.45, 10.02], [7.57, 1.11, 6.14], [4.14, 8.18, 6.05], [5.08, 2.57, 4.78], [3.67, 2.51, 2.03], [9.81, 0.28, 1.97], [4.03, 8.45, 8.81], [7.61, 8.91, 2.61], [4.8, 7.81, 2.88], [7.43, 5.79, 9.45], [0.02, 1.9, 7.14], [5.33, 2.62, 10.39], [2.78, 2.68, 7.5], [5.08, 5.97, 0.73], [6.77, 8.43, 7.85], [4.93, 0.37, 6.35], [6.8, 0.98, 1.62], [2.14, 5.09, 6.25], [0.72, 4.25, 8.12], [9.61, 9.4, 7.03], [1.75, 6.66, 8.95], [0.48, 9.89, 4.95], [8.7, 0.22, 9.89], [10.17, 5.18, 0.17], [2.79, 4.46, 0.19], [8.7, 3.5, 1.64], [9.95, 6.58, 6.97], [10.35, 8.06, 1.77], [7.64, 3.76, 4.44], [4.72, 5.71, 8.17], [0.99, 9.58, 10.01], [8.12, 3.31, 9.45], [10.23, 3.88, 5.65], [4.88, 5.33, 5.28], [9.38, 7.74, 4.69], [3.32, 5.28, 2.92]], "Zn": [[3.76, 0.98, 8.05], [2.03, 3.26, 9.38], [2.81, 6.07, 4.71], [7.72, 9.77, 6.67], [5.51, 4.06, 0.94], [8.39, 1.67, 2.39], [0.05, 6.89, 3.22], [9.03, 2.23, 5.71], [9.85, 2.88, 8.7], [0.8, 0.26, 6.68], [9.93, 9.64, 8.86], [8.4, 7.03, 8.22], [6.77, 6.96, 0.34], [6.76, 4.42, 8.25], [2.92, 9.35, 10.19]]}}, "density": {"method": "The volume that VASP's r²SCAN+rVV10 gave after the learned potential's quench.", "known_error": "It was 4% from the measured density (root mean square) in 45 oxide glasses and dense films.", "g_per_cm3": 5.15}, "thermal_conductivity": {"method": "Calculated by the harmonic theory of Allen and Feldman, in r²SCAN+rVV10 without spin, by our plane-wave PAW DFT code. That relaxed the cell's atoms again at its volume, to 0.003 eV/Å, and found its force constants by perturbation theory, at 500 eV and Γ. They were interpolated to 4×4×4 wavevectors, with the long-ranged forces of the Born charges. A mode's diffusivity sums its couplings to the others by the heat flux, and we gave that sum's delta function a Gaussian's standard deviation of 1.2 meV, which is four spacings of the lower half of the modes. The modes have Bose–Einstein statistics, and the structure is frozen at every temperature. Anharmonicity, the long free paths of sound waves, any electrons' heat and a film's interfaces are left out.", "known_error": "It usually reads low, and it failed its check on films. For about 55 bulk oxide glasses at room temperature, it gave a median 0.8 of the measured value, and 0.65 to 1.1 for eight in ten. About a quarter of those were measured as diffusivities, which we multiplied by our own heat capacities. For 19 oxide and nitride films the median was 0.8 too, but that range was 0.5 to 1.6, and it predicted the changes between one laboratory's films no better than assuming none. In–Zn and In–Ga–Zn oxides read 0.45 to 0.75, and no oxide of Hf or Zr could be checked. Other temperatures are nearly unchecked, and the cold values can be much lower still, as Si₃N₄'s was at 100 K.", "at_300_k_w_per_m_k": 0.874, "along_x_y_and_z_at_300_k_w_per_m_k": [0.885, 0.851, 0.886], "by_temperature_w_per_m_k": {"100 K": 0.449, "150 K": 0.615, "200 K": 0.732, "250 K": 0.815, "300 K": 0.874, "400 K": 0.947, "500 K": 0.988, "600 K": 1.01}}, "dielectric_response": {"method": "Perturbation theory in r²SCAN+rVV10 by our DFT code, on a shifted 2×2×2 mesh, with the ions' part from the harmonic modes at Γ. One soft mode can dominate that part in a cell.", "known_error": "These weren't themselves checked against measurements. In 356 oxide cells both constants were a median 2% above those of a method in VASP, whose static constant erred by about 25% against measured oxides. That one was 1.6 to 1.8 times too high for five of nine films with much La or Zr, and only 0.4 to 0.6 of the four highest measured constants, those of Nb₂O₅, SrTa₂O₆, LaLuO₃ and a bismuth borate.", "electronic_dielectric_constant": 3.68, "static_dielectric_constant": 12.2, "mean_born_charges_e": {"Al": 2.78, "In": 3.19, "O": -2.0, "Zn": 2.12}}, "run_times": ["r²SCAN+rVV10 relaxation, perturbation theory with a field and Allen–Feldman sums in our DFT code (100 atoms): 303 s on 16 vCPUs (AMD EPYC)."]}